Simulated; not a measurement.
{"formula": "Co2Pt3Zn", "space_group": "P4/mmm", "property": "magnetic moments under pressure", "method": {"name": "r²SCAN, from cells of slightly less and more volume with the shape and atoms relaxed, at 0 K", "program": "dft", "known_error": "In our tests of r²SCAN on three strongly magnetic metals, the net moment's fall with pressure was within 12% of the measured one in two of them, but three times too small in YFe₂, and in 29 crystals whose d ln m/d ln V was 1 or more, another meta-GGA found no magnetic order in half, and typically differed by a factor of two in the rest."}, "notes": ["The values leave out spin–orbit coupling.", "The remaining notes are on the crystal's structure and ground state.", "r²SCAN puts the magnetic metals Cr, Fe and Co too low in energy beside many of their compounds, so one that has been made can seem unstable, most of all where that element is among its competing phases.", "r²SCAN can give a metal moments that are too large, or that the real one lacks, and can choose the wrong order."], "values": {"log_moment_slope_with_log_volume": 0.28, "hydrostatic_bulk_modulus_GPa": 215}, "structure": {"cell": {"a": 2.732, "c": 10.969}, "sites": [["Co", "2g", 0, 0, 0.167], ["Pt", "1c", 0.5, 0.5, 0], ["Pt", "2h", 0.5, 0.5, 0.3312], ["Zn", "1b", 0, 0, 0.5]], "relaxed_in": "r²SCAN", "starting_structure": "a calculated one from the Alexandria database"}, "ground_state": {"method": "r²SCAN", "program": "dft", "energy_above_hull_meV_per_atom": 19, "magnetic_order": "ferromagnetic"}, "notes_on_the_results": {"notes": ["With 2% less and more volume (steps of 0.02 in ln V), and the shape and atoms relaxed, in the same magnetic order, the pressure changes by +4.54 and −4.08 GPa, which is a bulk modulus of 215 GPa. Each 1% of volume changes a by 0.30% and c by 0.40%.", "The integral of the spin density's size, which is 0.95 μB per atom, changes by −0.58% when squeezed and by +0.54% when stretched, so d ln m/d ln V is 0.28. The net moment changes by −0.019 and +0.019 μB per formula unit."]}, "run_times": {"this_property": ["r²SCAN relaxation in a fixed cell, 7 runs (6 atoms, 1,014 k-points, spin-polarised): from 6 s (1 step) to 18 s (3 steps) on 16 vCPUs, summing to 71 s."]}}